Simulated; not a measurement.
{"formula": "KCu2P2S6", "space_group": "C2/m", "property": "refractive index and optical absorption", "method": {"name": "r²SCAN+rVV10 by independent particles, moved to HSE06's gap, without excitons, local fields, phonons or spin–orbit coupling", "program": "dft", "known_error": "Our tests don't cover a spectrum that fails its checks."}, "notes": ["The remaining notes are on the crystal's structure and ground state.", "r²SCAN+rVV10 can choose the wrong magnetic order, or give one to a crystal that really has none."], "caution": "Some of these results are doubtful; see the notes after them.", "structure": {"cell": {"a": 8.102, "b": 9.561, "c": 7.772, "beta": 120.52}, "sites": [["K", "2a", 0, 0, 0], ["Cu", "4h", 0, 0.3114, 0.5], ["P", "4i", 0.1557, 0, 0.6183], ["S", "4i", 0.3028, 0, 0.4645], ["S", "8j", 0.1974, 0.1781, 0.7728]], "relaxed_in": "r²SCAN+rVV10", "starting_structure": "a calculated one from the Alexandria database"}, "values": {"refractive_index_at_589_nm": null, "onset_of_direct_absorption_at_1_per_μm_eV": null}, "ground_state": {"method": "r²SCAN+rVV10", "program": "dft", "energy_above_hull_meV_per_atom": 73, "magnetic_order": "antiferromagnetic"}, "notes_on_the_results": {"notes": ["The unshifted direct gap is under 0.15 eV. The dipoles grow as one over that gap, and a shift doesn't shrink them, so the absorption near the edge can be far too high. So none of the figures in these notes is given as a value.", "Optical spectrum by independent particles, in the DFT code with r²SCAN+rVV10, without excitons, local fields, phonons or spin–orbit coupling. Every transition is moved up by 0.32 eV, which makes the least direct gap 0.44 eV, as in HSE06. That is also its band gap.", "The transition across r²SCAN+rVV10's least direct gap is weak: its Kane energy 2|p|²/m is 0.05 eV, as a mean over polarisations. The first one at that point whose mean Kane energy is 1 eV or more lies 2.67 eV higher. But absorption is strong just above that gap, from transitions at other k-points, so this one doesn't describe the edge, which is given no Kane energy.", "Averaged over polarisations, absorption reaches 1 per μm (10⁴ cm⁻¹) at 0.44 eV, which is at the band gap of 0.44 eV, and 10 per μm at 0.51 eV. At 589 nm (2.10 eV) it is 2.4 per μm.", "Some polarisation reaches 1 per μm at 0.44 eV, and at 0.65 eV all of them do, a spread of 0.21 eV. The first polarisation lies along b and the last nearly perpendicular to the ab plane, 90° apart.", "Up to 7 eV, the mean ε₂, smoothed by 0.1 eV, has a peak of 16 at 0.6 eV.", "With the ions held, the mean permittivity is 12.76 in the static limit, for a long-wave index of 3.57 and a birefringence of 2.443. At 589 nm the mean refractive index is 2.15 (1.88 along b, 2.15 nearly perpendicular to the ab plane and 2.39 at 3° from a), with a birefringence of 0.506. That photon's energy lies above the direct gap, so the index there is the real part of a complex one, and can change fast with the wavelength. The mean index rises by 0.3048 from 656 to 486 nm, for an Abbe number of 3.8, which doesn't count, since the crystal absorbs at or near those wavelengths.", "Sunlight (AM1.5G) offers 66.8 mA/cm² above the band gap of 0.44 eV, of which a film 500 nm thick on a mirror, with no reflection at its front, absorbs 65.6. With only the radiative loss of a perfect absorber with that gap, the film's efficiency would be 11.3%.", "The shift exceeds the gap that it corrects, so the strength of the absorption near the edge is uncertain. In a magnet one shift for all transitions is crude, and those within an ion's own shell, which colour many such crystals, are missing. Local fields, which are strong in a molecule or a molecular ion, would lower the index most along its bonds, and can halve the birefringence.", "The remaining notes are on the crystal's structure and ground state.", "DFT often gives a metal weak moments that the real one lacks, so this one's may not be real.", "In r²SCAN+rVV10, a gap as narrow as this crystal's is often half the real one, or less."]}, "run_times": {"this_property": ["HSE06 single point with band energies, 2 runs (22 atoms, 18 k-points, spin-polarised): 95 s (bands at 5 k-points) and 97 s (bands at 7 k-points) on 16 vCPUs (Intel Xeon).", "PBEsol+U single point (22 atoms, 9 k-points, spin-polarised): 15 s on 4 vCPUs (Intel Xeon).", "HSE06 single point (22 atoms, 18 k-points, spin-polarised): 86 s on 16 vCPUs (Intel Xeon).", "r²SCAN+rVV10 single point with independent-particle optics (22 atoms, 180 k-points, 45-point k-mesh for the optics, 189 bands, k·p interpolation between the k-points, spin-polarised): 2.0 min on 16 vCPUs (Intel Xeon).", "r²SCAN+rVV10 single point with independent-particle optics (22 atoms, 180 k-points, 1 k-point for the optics, 28 empty bands, spin-polarised): 75 s on 16 vCPUs (Intel Xeon).", "Together these used 2.1 vCPU-hours."]}}